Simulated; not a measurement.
{"material": "amorphous Si₃₉Se₅₀Te₁₁", "family": "selector and phase-change alloys", "design": {"base": "Se", "second": "Si", "second_percent": 39, "third": "Te", "third_percent": 11, "fourth": null, "fourth_percent": 0}, "nominal_atomic_percent": {"Se": 50.0, "Si": 39.0, "Te": 11.0}, "method": "One cell of this glass, which learned potentials quenched from the melt and DFT then relaxed. One cell's values scatter about the glass's. The melts were cooled under a load, which was chosen to bring six trial glasses near their measured densities. So fast a quench leaves more disorder than a real glass has, and the composition may really crystallise or unmix. VASP then calculated the cells in r²SCAN+rVV10 at one k-point, without spin. A cell counts as relaxed if no force is over 0.15 eV/Å. A learned potential proposes how the ions follow a strain or a field, and directions in which it slides are pinned. That can leave one cell's modulus a fifth too high. The moduli are Voigt's averages, an upper bound. Neighbours are counted within 0.4 Å of the sum of their covalent radii but not across four-membered rings, and their means are over the atoms. The mean bond length averages each kind of bond's median. The formation energy is from the elements' crystals and molecules, whose runs had their own cutoff and k-meshes, with no correction. The electrons' responses are plain r²SCAN's. The spectrum is of independent electrons on a finer mesh, with the empty bands raised by HSE06's shift. Tauc's line is fitted where α is 100,000 to 400,000 per cm. The index is at 1550 nm, from that spectrum alone. The index leaves out the defects' absorption, below the Tauc gap or under 0.25 eV in r²SCAN. A nearly gapless cell's index can be a fifth from the others'.", "check_against_measurements": {"summary": "Against measurements on chalcogenide films and glasses, this method's mean error, and its root-mean-square error in a change, were: density 3% low and 4% (32 cases, and 1 with no value); Young's modulus 14% low and 20% (32 cases); index 7% high and 11% (18 cases); dielectric constant κ 4% high and 24% (8 cases, and 2 with no value); Tauc gap 22% low and 29% (27 cases). Over amorphous materials of all sorts, they were 1% high and 2% for 50 bond lengths, and 1% high and 13% for 53 coordination numbers. Between like materials the Tauc gap did no better than predicting no change. There were too few cases to judge dielectric constant κ. No formation energy or thermal conductivity was compared.", "properties": {"density": {"bar": "met", "least_change_taken_as_resolved": "10%"}, "Young's modulus": {"bar": "missed, with an error in a change of 20%, against a bar of 13% and 44% for predicting no change", "least_change_taken_as_resolved": "22%"}, "refractive index": {"bar": "missed, with an error in a change of 11%, against a bar of 3.5% and 22% for predicting no change", "least_change_taken_as_resolved": "13%"}, "mean bond length": {"bar": "missed, with an error in a change of 2.7% among films, against a bar of 2% and 22% for predicting no change", "least_change_taken_as_resolved": "4%"}, "mean coordination number": {"bar": "missed, with an error in a change of 13% (15% among films), against a bar of 10% and 69% for predicting no change", "least_change_taken_as_resolved": "17%"}}, "failed": {"Tauc gap, between like materials": "an error in a change of 29%, against a bar of 9% and 24% for predicting no change"}}, "atoms_in_the_cell": {"Se": 50, "Si": 39, "Te": 11}, "density_g_per_cm3": 3.352, "youngs_modulus_gpa": 13.714, "mean_coordination": 2.78, "mean_bond_length_angstrom": 2.34, "formation_energy_ev_per_atom": -0.257, "static_dielectric_constant": 6.699, "refractive_index": 2.307, "tauc_gap_ev": 2.111, "bulk_modulus_gpa": 11.912, "shear_modulus_gpa": 5.242, "electronic_dielectric_constant": 5.222, "hse06_gap_between_levels_at_gamma_ev": 0.732, "failures": [], "structure_from_the_learned_potential": {"cubic_cell_side_angstrom": 14.683, "positions_angstrom": {"Se": [[3.217, 3.053, 11.413], [5.881, 0.027, 6.869], [6.642, 13.905, 1.649], [2.585, 6.449, 9.573], [4.904, 9.046, 10.572], [13.64, 0.507, 8.629], [9.021, 4.887, 10.069], [0.172, 3.601, 9.478], [11.083, 10.761, 3.68], [12.103, 8.643, 12.853], [4.831, 11.08, 7.296], [0.437, 5.679, 12.305], [10.108, 10.72, 0.354], [6.284, 11.939, 10.32], [7.951, 11.864, 5.21], [0.707, 1.575, 2.468], [12.543, 4.038, 1.6], [3.591, 4.432, 6.364], [11.842, 3.738, 11.689], [6.687, 11.202, 13.904], [2.708, 10.99, 12.325], [5.688, 8.813, 3.858], [0.081, 2.482, 13.842], [9.748, 5.205, 14.094], [1.561, 12.487, 8.85], [4.327, 12.64, 4.267], [4.706, 14.145, 13.047], [14.131, 10.656, 10.961], [13.014, 7.897, 1.618], [9.525, 7.575, 2.541], [5.929, 4.683, 9.017], [8.313, 7.743, 6.228], [7.067, 3.616, 5.715], [0.649, 6.237, 5.871], [12.851, 6.726, 9.561], [10.39, 14.512, 7.563], [6.485, 4.319, 12.953], [4.655, 5.283, 2.967], [4.704, 1.568, 3.743], [0.609, 8.991, 8.061], [0.744, 14.186, 11.939], [12.589, 11.662, 7.657], [10.151, 4.61, 4.121], [3.578, 6.278, 13.482], [11.451, 3.573, 7.624], [8.406, 14.65, 13.288], [4.636, 7.878, 7.27], [8.626, 0.909, 4.436], [1.089, 5.319, 1.841], [7.593, 3.374, 1.785]], "Si": [[5.588, 12.013, 2.448], [9.957, 8.898, 13.68], [13.571, 4.922, 10.794], [12.036, 13.574, 8.872], [3.251, 12.569, 13.894], [9.37, 9.863, 2.389], [6.164, 10.027, 8.898], [7.29, 6.365, 9.751], [8.479, 3.113, 3.868], [11.351, 7.406, 11.108], [5.327, 3.222, 2.251], [10.324, 5.459, 11.855], [1.759, 4.656, 10.737], [9.116, 13.261, 11.578], [14.505, 8.374, 6.052], [7.758, 8.241, 8.399], [9.052, 7.209, 0.291], [5.894, 12.573, 5.897], [12.684, 9.128, 3.521], [4.231, 4.101, 13.195], [7.84, 11.323, 11.975], [1.133, 13.526, 14.122], [13.628, 5.836, 2.497], [6.611, 13.468, 14.106], [8.481, 9.137, 11.829], [14.486, 11.028, 8.754], [4.175, 5.778, 8.113], [11.941, 3.795, 5.387], [1.176, 12.134, 11.082], [12.07, 1.392, 7.227], [13.344, 5.671, 4.833], [7.219, 10.545, 3.415], [6.122, 7.391, 5.591], [6.592, 7.739, 11.453], [5.353, 5.177, 5.099], [0.027, 3.394, 1.243], [0.041, 0.613, 0.497], [6.472, 1.359, 5.133], [5.839, 6.495, 13.244]], "Te": [[0.185, 10.1, 4.284], [3.68, 10.986, 1.139], [8.069, 13.629, 9.299], [12.538, 14.01, 0.678], [14.176, 11.786, 0.324], [3.775, 2.537, 0.425], [11.612, 13.434, 11.391], [6.609, 7.589, 0.627], [12.726, 1.502, 4.804], [11.961, 7.729, 5.605], [9.938, 9.121, 9.688]]}}, "structure_relaxed_by_dft": {"cubic_cell_side_angstrom": 14.727, "positions_angstrom": {"Se": [[3.473, 3.121, 11.314], [6.06, 14.469, 6.66], [7.136, 13.039, 1.767], [2.526, 6.522, 9.672], [5.316, 9.261, 10.353], [13.464, 0.509, 8.649], [9.305, 5.253, 9.943], [0.231, 3.527, 9.666], [10.75, 10.606, 3.86], [12.282, 8.645, 13.418], [4.666, 11.119, 7.431], [0.66, 5.448, 12.58], [9.632, 10.778, 0.525], [7.624, 11.969, 9.156], [7.634, 11.337, 5.225], [0.806, 1.644, 2.542], [12.447, 3.951, 1.762], [3.524, 4.149, 6.925], [11.9, 3.801, 11.792], [6.473, 11.372, 13.009], [3.149, 11.498, 11.984], [5.29, 8.379, 3.689], [14.663, 2.399, 13.998], [9.785, 5.299, 14.011], [1.391, 12.672, 8.886], [4.148, 12.442, 4.087], [4.86, 14.445, 13.954], [14.219, 10.813, 11.169], [13.011, 7.91, 1.941], [9.518, 7.381, 2.392], [6.212, 5.218, 8.97], [7.978, 7.255, 5.813], [6.829, 3.291, 5.738], [0.468, 6.212, 6.071], [13.292, 6.821, 9.98], [10.212, 14.394, 7.594], [6.725, 4.493, 12.716], [4.011, 4.701, 3.323], [4.944, 1.087, 3.199], [0.518, 9.075, 8.247], [0.65, 14.292, 12.144], [12.55, 11.72, 7.786], [10.067, 4.617, 4.221], [3.866, 6.55, 13.019], [11.26, 3.401, 7.655], [8.765, 14.37, 13.899], [4.216, 7.836, 7.0], [8.701, 0.934, 4.204], [0.864, 5.376, 1.861], [7.458, 3.813, 1.933]], "Si": [[5.51, 11.597, 2.432], [10.034, 9.096, 13.769], [13.753, 4.874, 11.054], [11.863, 13.615, 8.98], [3.41, 12.695, 13.939], [9.12, 9.622, 2.47], [6.501, 10.041, 8.49], [7.78, 6.935, 9.378], [8.365, 3.162, 3.924], [11.729, 7.624, 11.435], [5.257, 3.162, 2.219], [10.519, 5.663, 11.828], [1.875, 4.643, 10.804], [8.897, 14.024, 11.59], [14.339, 8.352, 6.334], [8.326, 8.607, 7.724], [9.053, 7.289, 0.121], [5.646, 12.33, 5.8], [12.41, 9.071, 3.82], [4.494, 4.356, 12.972], [8.08, 11.813, 11.386], [1.241, 13.549, 14.249], [13.49, 5.788, 2.68], [6.824, 13.261, 14.231], [8.931, 9.651, 11.736], [14.42, 11.148, 8.924], [4.193, 5.926, 8.251], [11.819, 3.698, 5.477], [1.211, 12.335, 11.141], [11.85, 1.206, 7.223], [13.216, 5.613, 5.028], [6.912, 10.016, 3.466], [5.773, 7.078, 5.522], [7.112, 8.143, 11.236], [5.011, 4.833, 5.347], [14.626, 3.368, 1.328], [0.117, 0.559, 0.635], [6.484, 1.062, 4.869], [6.155, 6.735, 12.87]], "Te": [[14.518, 10.176, 4.64], [3.839, 10.724, 0.757], [7.809, 1.023, 10.377], [12.727, 13.88, 0.804], [14.5, 11.749, 0.556], [3.722, 2.967, 0.214], [11.425, 13.428, 11.438], [6.602, 7.568, 0.432], [12.593, 1.434, 4.811], [11.816, 7.606, 5.904], [10.663, 9.289, 9.95]]}}, "run_times": ["melt and quench on a learned NEP in LAMMPS, and an anneal on PET-MAD-S 1.6, 6 runs (100 atoms): 926 to 1,283 s each on 4 vCPUs (AMD EPYC).", "r²SCAN+rVV10 relaxation in VASP, 6 runs (100 atoms): 409 to 8,945 s each on 16 vCPUs (AMD EPYC, Intel Xeon).", "r²SCAN response to a field in VASP, 4 runs (100 atoms): 1,078 to 2,800 s each on 16 vCPUs (AMD EPYC, Intel Xeon).", "r²SCAN+rVV10 force constants in VASP, 4 runs (100 atoms): 448 to 676 s each on 16 vCPUs (AMD EPYC, Intel Xeon).", "r²SCAN+rVV10 elastic constants in VASP, 6 runs (100 atoms): 820 to 2,094 s each on 16 vCPUs (AMD EPYC, Intel Xeon).", "HSE06 levels in VASP, 4 runs (100 atoms): 137 to 233 s each on 16 vCPUs (AMD EPYC, Intel Xeon).", "r²SCAN optical spectrum in VASP, 4 runs (100 atoms): 402 to 779 s each on 16 vCPUs (AMD EPYC, Intel Xeon)."]}